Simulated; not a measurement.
{"formula": "Co3OF5", "space_group": "P-1", "property": "band gap", "method": {"name": "HSE06, without phonons or spin–orbit coupling", "program": "dft", "known_error": "In our tests on 44 magnetic insulators of 3d metals, HSE06 missed the measured gap, mostly an edge of absorption, by 0.7 eV on average, and was usually too wide."}, "notes": ["The least direct gap is taken within one spin.", "Coordinates of k are in the reciprocal axes of the conventional cell.", "The remaining notes are on the crystal's structure and ground state.", "r²SCAN+U can choose the wrong magnetic order, or give one to a crystal that really has none."], "structure": {"cell": {"a": 4.669, "b": 5.596, "c": 7.786, "alpha": 87.65, "beta": 88.68, "gamma": 88.23}, "sites": [["Co", "1a", 0, 0, 0], ["Co", "1e", 0.5, 0.5, 0], ["Co", "2i", 0.0124, 0.3242, 0.6639], ["Co", "2i", 0.4706, 0.8538, 0.6782], ["O", "2i", 0.2045, 0.0337, 0.7697], ["F", "2i", 0.1958, 0.6992, 0.103], ["F", "2i", 0.2098, 0.3617, 0.4268], ["F", "2i", 0.3016, 0.2036, 0.1066], ["F", "2i", 0.3077, 0.5388, 0.7621], ["F", "2i", 0.307, 0.8685, 0.4364]], "relaxed_in": "r²SCAN+U (U = 2.3 eV on Co)", "starting_structure": "a calculated one from the Materials Project"}, "values": {"band_gap_eV": 2.49, "gap_type": "between opposite spins", "valence_top_at": "zone-boundary point k = (0, 0, 0.5)", "conduction_bottom_at": "zone-boundary point k = (0.5, 0.5, 0.5)", "least_direct_gap_eV": 2.65, "least_direct_gap_at": "zone-boundary point k = (0.5, 0.5, 0.5)", "sizes_of_the_largest_moments_within_atomic_spheres_μB": {"Co": 2.86, "O": 0.36}}, "ground_state": {"method": "r²SCAN+U", "program": "dft", "energy_above_hull_meV_per_atom": 49, "band_gap_eV": 1.35, "magnetic_order": "ferrimagnetic"}, "notes_on_the_results": {"notes": ["The valence top is in the majority spin, and the conduction bottom in the other.", "The remaining notes are on the crystal's structure and ground state.", "Another structure of this formula, one from the Materials Project in space group Pmn2_1, lies 6 meV per atom below the crystal."]}, "run_times": {"this_property": ["HSE06 single point with band energies (18 atoms, 40 k-points, bands at 4 k-points, spin-polarised): 2.1 min on 16 vCPUs (AMD EPYC)."]}}